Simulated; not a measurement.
{"formula": "Hf3Pt2Si3", "space_group": "Cmcm", "property": "optical response and colour of a metal", "method": {"name": "r²SCAN", "program": "dft", "known_error": "In our tests on 21 metals, its reflectance near 633 nm missed the measured one by 4 percentage points in the median, but by 19 to 28 in copper, TiN and AuAl₂, and in an earlier test by 38 in VN."}, "notes": ["The spectrum is that of independent particles, without local fields or spin–orbit coupling. The free electrons' damping isn't calculated, but taken as 0.1 eV. The transitions between bands are smeared by 0.1 eV, and their lifetimes, which would smooth peaks and dips, are left out.", "A reflectance is a flat surface's at normal incidence, and the colour is that of its mirror reflection in daylight. They and ε are means over polarisations. The film is free-standing and has that mean ε, and the sunlight is AM1.5G. The sphere is far smaller than the wavelength, and a value for a range is a mean over photon energy.", "The lowest plasmon is taken as the first energy at which ε₁ rises through zero with an ε₂ under 2, or under 5 if that zero is sharp. The strongest peak of energy loss can lie far higher. Over 8 eV ε₁ often grazes zero, so the plasmon can be many eV wide, and another zero could have counted. Its energy hasn't been tested against measurement."], "structure": {"cell": {"a": 3.929, "b": 10.268, "c": 13.025}, "sites": [["Hf", "4c", 0, 0.1373, 0.25], ["Hf", "8f", 0, 0.4351, 0.1218], ["Pt", "8f", 0, 0.2772, 0.5907], ["Si", "4c", 0, 0.8528, 0.25], ["Si", "8f", 0, 0.1012, 0.0408]], "relaxed_in": "r²SCAN", "starting_structure": "a guess, made by putting other elements into another crystal's structure, and relaxing or resizing it with learned potentials"}, "values": {"unscreened_plasma_energy_of_free_electrons_eV": 3.41, "least_unscreened_plasma_energy_over_polarisations_eV": 2.91, "polarisation_of_plasmon_and_onset": "along b", "lowest_plasmon_eV": 19.47, "interband_onset_eV": null, "reflectance_percent": {"450 nm": 47, "550 nm": 47, "633 nm": 49, "650 nm": 49}, "permittivity_at_633_nm": {"ε1": 6.6, "ε2": 19}, "interband_ε2": {"0.5 eV": 27, "0.75 eV": 26, "1 eV": 26, "1.25 eV": 25, "1.5 eV": 22, "2 eV": 19, "3 eV": 15, "5 eV": 10}, "colour_CIELAB": {"L*": 74, "a*": 1, "b*": 1, "C*": 2}, "sunlight_absorbed_by_an_opaque_piece_percent": 49, "daylight_through_a_10_nm_film_percent": 25, "width_of_hyperbolic_range_eV": 0.0, "absorption_of_a_small_sphere_in_water_um2_per_um3": {"400 to 700 nm": 12, "700 to 1350 nm": 5.2}, "mean_interband_ε2_from_800_to_2500_nm": 25}, "ground_state": {"method": "r²SCAN", "program": "dft", "energy_above_hull_meV_per_atom": 34, "magnetic_order": "none"}, "notes_on_the_results": {"notes": ["The free electrons' plasma energy is 3.41 eV (2.9 along a, 3.9 along b and 3.3 along c). The plasmon is given for light polarised along b, where the crystal conducts best. That polarisation's ε₁ first rises through zero at 0.95 eV, but with an ε₂ of 23 that is too damped to count as a plasmon. The lowest zero that is sharp, or has little loss, is the plasmon at 19.47 eV.", "For light polarised along b, the ε₂ of the transitions between bands is already over 1 at 0.3 eV, the lowest energy that is looked at, so no onset is given. A clear window, in which it stays under 1 just above the plasmon, is looked for only where the plasmon lies under 5 eV.", "At 633 nm, depending on the polarisation, it reflects 51% along a, 48% along b and 48% along c, a contrast of 2 points by the unrounded values.", "The absorption of a small sphere of it in water has no strong, clear peak between 0.5 and 5 eV, but rises to 46 μm² per μm³ by 5 eV. The sphere's plasmon needs ε₁ near −3.5 and a small ε₂.", "From 5.39 eV to 6.56 eV, ε₁ is negative for one polarisation and positive for another, and that is the widest of several such stretches. But to count as hyperbolic it has to be larger in size than ε₂ in both, and no such range is 0.05 eV wide. Within that stretch it comes nearest at 5.76 eV, where ε is −0.24 + 10i along a, 1.3 + 9.9i along b and −1.0 + 9.7i along c."]}, "run_times": {"this_property": ["r²SCAN single point with independent-particle optics (16 atoms, 288 k-points, 144-point k-mesh for the optics, 257 bands, k·p interpolation between the k-points): 1.9 min on 16 vCPUs (Intel Xeon)."]}}